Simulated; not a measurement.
{"formula": "Y3Mg2RhIr2Zn", "space_group": "Amm2", "property": "orbital make-up of the electronic states", "method": {"name": "r²SCAN, with Löwdin's projections of the states", "program": "our DFT code", "known_error": "In our tests on 61 crystals, our DFT code and VASP agreed within 0.05 eV on a centre and 1 point on a share nine times in ten, but another choice of orbitals often changes a share by 10 to 60% of itself, and typically moves a centre by 0.1 eV, or by 0.3 for an early metal's d and 0.7 for a metal's p."}, "notes": ["Our DFT code projects the states on free atoms' orbitals, made orthogonal by Löwdin's method, and our own script averages over energy, so counts and shares are approximate.", "A shell's centre is the mean energy of the middle 80% of its filled states, over all its element's atoms, and its marks are the means around their 10% and 90% points. Its count includes its share of the bonds, so a formally empty shell has one too.", "In our tests against measurement (in arXiv:1505.05245 and arXiv:2007.11150), r²SCAN put the d states of Zn and Cd 1.6 to 3.2 eV too high.", "Energies are from the Fermi level, and states are counted down to −12 eV, or −17 for Y 4d and Zn 3d. A shell may have gaps between its marks, so its centre is a mean and needn't be a level. Weight in a distant band can pull a mark far out, and the centre too.", "Densities of states are of both spins, and are converged to about 5%, except beside narrow peaks and in dips. Those at the Fermi level are averaged over about 0.1 eV, so beside a steep edge they take in its tail.", "The rest of the states lies in shells that aren't named, such as most elements' outer s, or in no orbital, as between the atoms. Most metals' empty p shells aren't projected on, so their neighbours' counts and shares take in part of that weight.", "The d shell of Y is wide enough to take in part of the neighbours' states, so its weight in the filled states and at the Fermi level can be too high.", "These states are calculated without spin–orbit coupling, which would split Ir 5d."], "values": {"filled_shells": {"Y 4d": {"electrons_per_atom": 2.2, "centre_eV": -2.65, "lower_mark_eV": -4.5, "upper_mark_eV": -0.6}, "Rh 4d": {"electrons_per_atom": 8.8, "centre_eV": -2.33, "lower_mark_eV": -3.5, "upper_mark_eV": -1.5}, "Ir 5d": {"electrons_per_atom": 8.4, "centre_eV": -2.49, "lower_mark_eV": -3.5, "upper_mark_eV": -1.6}, "Zn 3d": {"electrons_per_atom": 10.0, "centre_eV": -7.25, "lower_mark_eV": -7.3, "upper_mark_eV": -7.2}}, "states_at_the_fermi_level_per_eV_per_atom": 0.48, "mean_states_per_eV_per_atom_in_ranges_from_the_fermi_level": {"−1.5 to 0 eV": 0.41, "−0.3 to 0 eV": 0.36, "0 to 0.3 eV": 0.63, "0 to 1.5 eV": 0.68}, "shares_at_the_fermi_level_percent": {"Y 4d": 43, "Ir 5d": 15, "Rh 4d": 6, "the rest": 37}, "states_at_the_fermi_level_per_eV_per_atom_of_its_element": {"Y 4d": 0.62, "Rh 4d": 0.25, "Ir 5d": 0.32, "Zn 3d": 0.009}}, "structure": {"cell": {"a": 3.996, "b": 12.455, "c": 7.188}, "sites": [["Y", "2a", 0, 0, 0], ["Y", "4d", 0, 0.2016, 0.3666], ["Mg", "4e", 0.5, 0.1204, 0.6965], ["Rh", "2a", 0, 0, 0.5623], ["Ir", "4e", 0.5, 0.1667, 0.0743], ["Zn", "2b", 0.5, 0, 0.3293]], "relaxed_in": "r²SCAN", "starting_structure": "a calculated one from the Open Quantum Materials Database"}, "ground_state": {"method": "r²SCAN", "program": "our DFT code", "energy_above_hull_meV_per_atom": 13, "magnetic_order": "none"}, "notes_on_the_results": {"notes": ["Within 1.5 eV of the Fermi level the density of states, per eV and atom and averaged over about 0.1 eV, is highest (0.79) at +1.20 eV. Within 1.5 eV of the Fermi level it is lowest (0.24) at −0.35 eV."]}, "run_times": {"this_property": ["Our DFT code, r²SCAN single point with density of states (9 atoms, 324 k-points, 2,057-point k-mesh for the density of states): 42 s on 16 vCPUs (AMD EPYC)."]}}